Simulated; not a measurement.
{"material": "amorphous Si₇₁Ba₂₉ oxynitride with 45% N", "family": "silicate glasses and oxynitrides", "design": {"base": "Si", "second": "Ba", "second_percent": 29, "third": null, "third_percent": 0, "fourth": null, "fourth_percent": 0, "nitrogen": 45}, "nominal_atomic_percent": {"Ba": 12.1, "N": 26.22, "O": 32.04, "Si": 29.63}, "method": "One cell of this glass, which learned potentials quenched from the melt and DFT then relaxed. One cell's values scatter about the glass's. Springs kept the hot anions from pairing. So fast a quench leaves more disorder than a real glass has, and the composition may really crystallise or unmix. VASP then calculated the cells in r²SCAN+rVV10 at one k-point, without spin. A cell counts as relaxed if no force is over 0.15 eV/Å. A learned potential proposes how the ions follow a strain or a field, and directions in which it slides are pinned. That can leave one cell's modulus a fifth too high. The moduli are Voigt's averages, an upper bound. Neighbours are counted within 1.32 times the cation's usual distance to its three nearest anions, and their means are over the cations. The mean bond length averages each kind of bond's median. The formation energy is from the elements' crystals and molecules, whose runs had their own cutoff and k-meshes, with no correction. The electrons' responses are plain r²SCAN's. The spectrum is of independent electrons on a finer mesh, with the empty bands raised by HSE06's shift. Tauc's line is fitted where α is 30,000 to 200,000 per cm, and no gap is given where it ends well below the cells' lowest transitions. The index is at 633 nm, from ε∞ in a finite field, with that spectrum's dispersion.", "check_against_measurements": {"summary": "Against measurements on dense films and bulk glasses of oxides and oxynitrides, this method's mean error, and its root-mean-square error in a change, were: density 1% low and 5% (45 cases); Young's modulus 18% low and 21% (29 cases); index 1% high and 3% (34 cases); dielectric constant κ 3% low and 37% (76 cases); Tauc gap 13% low and 23% (31 cases, and 1 with no value). Over amorphous materials of all sorts, they were 1% high and 2% for 50 bond lengths, and 1% high and 13% for 53 coordination numbers. No formation energy or thermal conductivity was compared.", "properties": {"density": {"bar": "met", "least_change_taken_as_resolved": "12%"}, "Young's modulus": {"bar": "missed, with an error in a change of 21% (23% among films), against a bar of 11% and 64% for predicting no change", "least_change_taken_as_resolved": "26%"}, "refractive index": {"bar": "missed, with an error in a change of 4.1% among films, against a bar of 3.5% and 19% for predicting no change", "least_change_taken_as_resolved": "7%"}, "dielectric constant κ": {"bar": "missed, with an error in a change of 37% (45% among films), against a bar of 15% and 90% for predicting no change", "least_change_taken_as_resolved": "45%"}, "Tauc gap": {"bar": "missed, with an error in a change of 23%, against a bar of 9% and 39% for predicting no change", "least_change_taken_as_resolved": "26%"}, "mean bond length": {"bar": "missed, with an error in a change of 2.7% among films, against a bar of 2% and 22% for predicting no change", "least_change_taken_as_resolved": "4%"}, "mean coordination number": {"bar": "missed, with an error in a change of 13% (15% among films), against a bar of 10% and 69% for predicting no change", "least_change_taken_as_resolved": "17%"}}}, "atoms_in_the_cell": {"Ba": 12, "N": 26, "O": 33, "Si": 30}, "density_g_per_cm3": 3.747, "youngs_modulus_gpa": 94.037, "mean_coordination": 5.048, "mean_bond_length_angstrom": 2.218, "formation_energy_ev_per_atom": -2.227, "static_dielectric_constant": 9.361, "refractive_index": 1.798, "tauc_gap_ev": 4.593, "bulk_modulus_gpa": 76.657, "shear_modulus_gpa": 36.293, "electronic_dielectric_constant": 3.153, "hse06_gap_between_levels_at_gamma_ev": 3.946, "failures": [], "structure_from_the_learned_potential": {"cubic_cell_side_angstrom": 11.452, "positions_angstrom": {"Ba": [[11.353, 5.524, 10.511], [10.531, 9.925, 11.449], [9.078, 2.237, 5.634], [6.798, 1.297, 0.225], [5.828, 6.942, 2.901], [5.976, 8.456, 10.621], [3.402, 4.468, 4.717], [10.648, 7.28, 2.669], [8.056, 9.797, 4.587], [1.854, 1.305, 6.068], [5.454, 0.879, 7.602], [0.654, 8.321, 6.794]], "N": [[2.443, 5.654, 7.457], [9.53, 0.957, 0.919], [3.053, 6.616, 2.672], [8.048, 5.639, 6.494], [5.313, 6.085, 5.843], [0.958, 4.018, 5.927], [0.947, 6.66, 4.596], [0.29, 10.493, 8.712], [10.056, 5.099, 5.196], [9.463, 3.79, 7.991], [2.441, 10.15, 10.541], [3.866, 10.371, 3.712], [4.409, 0.711, 10.688], [1.862, 8.869, 2.752], [1.015, 7.78, 0.39], [3.223, 8.161, 5.213], [6.494, 10.074, 8.489], [0.357, 2.575, 1.137], [5.525, 8.923, 5.928], [11.052, 5.988, 7.656], [1.108, 11.275, 4.009], [11.026, 1.542, 7.519], [10.146, 2.664, 10.112], [9.725, 0.296, 3.801], [2.486, 0.193, 1.508], [0.577, 0.696, 10.969]], "O": [[8.273, 7.031, 3.983], [5.564, 0.638, 2.786], [8.217, 8.968, 7.116], [10.553, 9.255, 4.124], [7.42, 2.313, 9.395], [5.699, 3.12, 3.348], [7.268, 3.996, 1.351], [6.924, 6.47, 0.471], [7.866, 1.953, 2.79], [3.483, 8.022, 0.28], [5.996, 4.698, 8.149], [6.566, 1.193, 5.224], [10.092, 2.829, 3.053], [0.763, 3.766, 8.65], [7.748, 4.483, 3.945], [2.594, 2.515, 11.317], [4.142, 3.067, 9.177], [8.654, 9.31, 9.945], [4.021, 7.755, 7.766], [2.381, 1.06, 9.011], [0.7, 4.336, 3.326], [8.313, 4.67, 10.414], [10.484, 4.944, 1.392], [10.874, 10.793, 6.119], [4.104, 5.819, 9.62], [4.716, 10.27, 1.019], [4.056, 1.944, 4.872], [9.118, 11.211, 8.079], [3.552, 10.774, 6.451], [6.503, 7.298, 7.982], [2.097, 7.579, 9.391], [6.336, 9.459, 2.749], [5.77, 4.283, 10.81]], "Si": [[6.461, 5.884, 7.08], [5.147, 10.514, 2.616], [10.704, 1.756, 11.451], [4.012, 9.762, 5.324], [7.214, 3.43, 2.86], [2.374, 7.705, 1.546], [8.635, 3.331, 9.464], [2.174, 8.45, 10.767], [8.22, 9.938, 8.539], [1.6, 1.495, 0.726], [6.537, 8.835, 7.324], [5.444, 1.634, 4.144], [3.405, 1.878, 10.057], [0.315, 5.074, 4.787], [11.147, 3.737, 2.2], [3.535, 11.066, 0.184], [1.393, 11.301, 9.665], [4.476, 7.498, 6.187], [0.974, 4.9, 7.377], [9.442, 1.369, 2.573], [10.728, 11.376, 7.672], [9.702, 5.219, 6.994], [4.986, 4.463, 9.405], [7.105, 4.965, 0.033], [2.22, 10.577, 3.007], [8.5, 5.687, 4.81], [11.006, 10.788, 4.383], [3.141, 6.619, 8.539], [10.869, 2.82, 8.521], [2.242, 7.522, 3.917]]}}, "structure_relaxed_by_dft": {"cubic_cell_side_angstrom": 11.445, "positions_angstrom": {"Ba": [[11.252, 5.561, 10.506], [10.536, 9.938, 0.031], [9.08, 2.203, 5.639], [6.787, 1.295, 0.211], [5.805, 6.907, 2.903], [5.88, 8.368, 10.536], [3.4, 4.456, 4.721], [10.643, 7.256, 2.678], [8.058, 9.757, 4.586], [1.838, 1.299, 6.058], [5.382, 0.858, 7.588], [0.646, 8.34, 6.752]], "N": [[2.456, 5.656, 7.434], [9.524, 0.96, 0.903], [3.029, 6.587, 2.65], [8.047, 5.642, 6.482], [5.317, 6.091, 5.822], [0.953, 4.012, 5.94], [0.958, 6.64, 4.604], [0.308, 10.48, 8.684], [10.053, 5.099, 5.184], [9.47, 3.805, 7.987], [2.442, 10.15, 10.524], [3.864, 10.354, 3.696], [4.405, 0.714, 10.675], [1.864, 8.85, 2.744], [0.993, 7.784, 0.382], [3.234, 8.141, 5.191], [6.5, 10.074, 8.506], [0.357, 2.575, 1.14], [5.527, 8.937, 5.925], [11.054, 6.007, 7.63], [1.113, 11.239, 4.022], [11.05, 1.562, 7.544], [10.13, 2.682, 10.11], [9.715, 0.237, 3.763], [2.481, 0.195, 1.506], [0.584, 0.714, 10.945]], "O": [[8.258, 7.017, 3.963], [5.574, 0.621, 2.795], [8.229, 8.991, 7.12], [10.585, 9.198, 4.213], [7.396, 2.334, 9.38], [5.697, 3.099, 3.345], [7.269, 3.997, 1.352], [6.95, 6.487, 0.484], [7.872, 1.941, 2.777], [3.46, 8.008, 0.271], [5.997, 4.712, 8.14], [6.593, 1.181, 5.229], [10.109, 2.784, 3.077], [0.767, 3.808, 8.673], [7.741, 4.456, 3.956], [2.603, 2.521, 11.318], [4.139, 3.088, 9.169], [8.674, 9.287, 9.958], [4.022, 7.765, 7.768], [2.391, 1.073, 8.992], [0.7, 4.327, 3.329], [8.313, 4.691, 10.4], [10.435, 4.921, 1.413], [10.839, 10.85, 6.117], [4.106, 5.843, 9.615], [4.716, 10.26, 1.01], [4.081, 1.923, 4.909], [9.122, 11.231, 8.127], [3.511, 10.747, 6.438], [6.505, 7.307, 7.962], [2.077, 7.582, 9.371], [6.343, 9.426, 2.739], [5.768, 4.309, 10.809]], "Si": [[6.463, 5.891, 7.062], [5.151, 10.488, 2.606], [10.699, 1.766, 11.436], [4.005, 9.748, 5.308], [7.216, 3.415, 2.856], [2.358, 7.684, 1.532], [8.625, 3.341, 9.448], [2.15, 8.455, 10.748], [8.223, 9.942, 8.562], [1.599, 1.498, 0.724], [6.542, 8.857, 7.321], [5.46, 1.619, 4.149], [3.407, 1.893, 10.049], [0.316, 5.062, 4.792], [11.134, 3.721, 2.21], [3.535, 11.061, 0.179], [1.394, 11.304, 9.644], [4.481, 7.499, 6.185], [0.979, 4.913, 7.379], [9.439, 1.341, 2.559], [10.723, 11.394, 7.689], [9.702, 5.23, 6.981], [4.989, 4.48, 9.398], [7.112, 4.974, 0.04], [2.219, 10.56, 2.996], [8.491, 5.672, 4.801], [10.999, 10.759, 4.392], [3.131, 6.628, 8.528], [10.877, 2.845, 8.535], [2.241, 7.5, 3.908]]}}, "run_times": ["melt and quench on the learned potential PET-MAD-S 1.6 (with VASP's single points, to correct its pressure), 6 runs (98 to 101 atoms): 7,018 to 7,620 s each on 4 vCPUs (AMD EPYC).", "r²SCAN+rVV10 relaxation in VASP, 6 runs (98 to 101 atoms): 374 to 2,406 s each on 16 vCPUs (AMD EPYC).", "r²SCAN response to a field in VASP, 4 runs (98 to 101 atoms): 1,757 to 2,106 s each on 16 vCPUs (AMD EPYC).", "r²SCAN+rVV10 force constants in VASP, 4 runs (98 to 101 atoms): 460 to 756 s each on 16 vCPUs (AMD EPYC).", "r²SCAN+rVV10 elastic constants in VASP, 6 runs (98 to 101 atoms): 737 to 1,365 s each on 16 vCPUs (AMD EPYC, Intel Xeon).", "HSE06 levels in VASP, 4 runs (98 to 101 atoms): 148 to 225 s each on 16 vCPUs (AMD EPYC, Intel Xeon).", "r²SCAN optical spectrum in VASP, 4 runs (98 to 101 atoms): 437 to 1,019 s each on 16 vCPUs (AMD EPYC, Intel Xeon)."]}